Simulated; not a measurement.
{"formula": "In7Ga2Sn2", "space_group": "C2/m", "property": "optical response and colour of a metal", "method": {"name": "r²SCAN", "program": "dft", "known_error": "In our tests on 21 metals, its reflectance near 633 nm missed the measured one by 4 percentage points in the median, but by 19 to 28 in copper, TiN and AuAl₂, and in an earlier test by 38 in VN."}, "notes": ["The spectrum is that of independent particles, without local fields or spin–orbit coupling. The free electrons' damping isn't calculated, but taken as 0.1 eV. The transitions between bands are smeared by 0.1 eV, and their lifetimes, which would smooth peaks and dips, are left out.", "A reflectance is a flat surface's at normal incidence, and the colour is that of its mirror reflection in daylight. They and ε are means over polarisations. The film is free-standing and has that mean ε, and the sunlight is AM1.5G. The sphere is far smaller than the wavelength, and a value for a range is a mean over photon energy.", "The lowest plasmon is taken as the first energy at which ε₁ rises through zero with an ε₂ under 2, or under 5 if that zero is sharp. The strongest peak of energy loss can lie far higher. Over 8 eV ε₁ often grazes zero, so the plasmon can be many eV wide, and another zero could have counted. Its energy hasn't been tested against measurement.", "The remaining notes are on the crystal's structure and ground state.", "r²SCAN puts grey tin, the reference for Sn, about 0.1 eV per atom too far below white tin, the metal (against the real difference in Mehl et al., arXiv:2010.07168). So a metal's formation energy can be about 0.1 eV too high for each Sn atom, as our fit to measured intermetallics also finds, with a wide scatter. That changes its energy above the hull only where elemental Sn is a competing phase."], "structure": {"cell": {"a": 7.037, "b": 9.039, "c": 8.983, "beta": 101.61}, "sites": [["In", "2a", 0, 0, 0], ["In", "4i", 0.2148, 0, 0.7302], ["In", "8j", 0.1016, 0.3218, 0.8553], ["Ga", "4i", 0.2128, 0, 0.3851], ["Sn", "4h", 0, 0.2619, 0.5]], "relaxed_in": "r²SCAN", "starting_structure": "a calculated one from the Alexandria database"}, "values": {"unscreened_plasma_energy_of_free_electrons_eV": 7.54, "least_unscreened_plasma_energy_over_polarisations_eV": 6.57, "polarisation_of_plasmon_and_onset": "in the direction in which the crystal conducts best", "lowest_plasmon_eV": 11.78, "interband_onset_eV": null, "reflectance_percent": {"450 nm": 88, "550 nm": 88, "633 nm": 88, "650 nm": 88}, "permittivity_at_633_nm": {"ε1": -41, "ε2": 20}, "interband_ε2": {"0.5 eV": 211, "0.75 eV": 136, "1 eV": 81, "1.25 eV": 52, "1.5 eV": 35, "2 eV": 18, "3 eV": 5.7, "5 eV": 1.3}, "plasmonic_quality_−ε1/ε2_at_633_nm": 2.1, "colour_CIELAB": {"L*": 95, "a*": 0, "b*": 0, "C*": 0}, "sunlight_absorbed_by_an_opaque_piece_percent": 12, "daylight_through_a_10_nm_film_percent": 13, "width_of_hyperbolic_range_eV": 0.0, "absorption_of_a_small_sphere_in_water_um2_per_um3": {"400 to 700 nm": 4.1, "700 to 1350 nm": 1.0}, "mean_interband_ε2_from_800_to_2500_nm": 94}, "ground_state": {"method": "r²SCAN", "program": "dft", "energy_above_hull_meV_per_atom": 92, "magnetic_order": "none"}, "notes_on_the_results": {"notes": ["The free electrons' plasma energy is 7.54 eV (8.2 along b, 7.7 at 41° from c and 6.6 at 30° from a). The plasmon is given for light polarised in the direction in which the crystal conducts best. With the transitions between bands, the lowest plasmon lies at 11.78 eV, where that polarisation's ε₁ rises through zero and ε₂, with the free electrons' part, is 0.11.", "For light polarised in the direction in which the crystal conducts best, the ε₂ of the transitions between bands is already over 1 at 0.3 eV, the lowest energy that is looked at, so no onset is given. A clear window, in which it stays under 1 just above the plasmon, is looked for only where the plasmon lies under 5 eV.", "At 633 nm, depending on the polarisation, the reflectance runs from 86 to 90%, a contrast of 5 points by the unrounded values.", "The absorption of a small sphere of it in water has no strong, clear peak between 0.5 and 5 eV, but rises to 73 μm² per μm³ by 5 eV. The sphere's plasmon needs ε₁ near −3.5 and a small ε₂."]}, "run_times": {"this_property": ["r²SCAN single point with independent-particle optics (11 atoms, 240 k-points, 120-point k-mesh for the optics, 153 bands, k·p interpolation between the k-points): 61 s on 16 vCPUs (AMD EPYC)."]}}